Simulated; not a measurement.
{"formula": "CaCoRuO6", "space_group": "P312", "property": "dielectric response", "method": {"name": "PBEsol+U (U = 3.32 eV on Co and 3.5 eV on Ru) perturbation theory, at 0 K, in its magnetic order and averaged over that order's domains", "program": "dft", "known_error": "In our tests of PBEsol on magnetic insulators, nearly all with a U, the electronic permittivity was typically 17% above the measured one (17 crystals, whose mean errors ran from 5 to 40%), and the static one typically 15% off, mostly too high, and at worst by about 43% (19, many measured at room temperature), but no tested crystal had a moment on a 4d or 5d metal."}, "notes": ["The indices and the reflectance, at normal incidence, hold well below the gap and above the vibrations, and the polarisability is by Clausius and Mossotti's relation. A single permittivity is a mean over directions, and the single index and the reflectance follow from the mean electronic permittivity. The principal indices are listed lowest first, and the birefringence is their spread.", "Tensors have x along a and y in the plane of a and b, and a Born tensor is that of the atom at its site's listed position, with a row for each direction of the field.", "The listed frequencies are harmonic, at Γ and transverse, with each degenerate set given once. Stability away from Γ wasn't calculated.", "The static permittivity is for a cell that keeps its shape, so it leaves out any part from a piezoelectric strain.", "The remaining notes are on the crystal's structure and ground state.", "r²SCAN+U can choose the wrong magnetic order, or give one to a crystal that really has none."], "caution": "Some of these results are doubtful; see the notes after them.", "structure": {"cell": {"a": 4.986, "c": 4.964}, "sites": [["Ca", "1a", 0, 0, 0], ["Co", "1d", "1/3", "2/3", 0.5], ["Ru", "1f", "2/3", "1/3", 0.5], ["O", "6l", 0.003, 0.3816, 0.7089]], "relaxed_in": "r²SCAN+U (U = 2.3 eV on Co)", "starting_structure": "a calculated one from the Alexandria database"}, "values": {"static_permittivity": 21.9, "electronic_permittivity": 14.9, "ionic_permittivity": 7.0, "refractive_index": 3.86, "principal_refractive_indices": [2.756, 4.306, 4.306], "birefringence": 1.55, "reflectance_below_the_gap": 0.346, "electronic_polarisability_Å3_per_formula_unit": 20.7, "static_permittivity_tensor": [[24.7, 0, 0], [0, 24.7, 0], [0, 0, 16.2]], "electronic_permittivity_tensor": [[18.5, 0, 0], [0, 18.5, 0], [0, 0, 7.6]], "born_charges_e": [{"site": "Ca", "mean": 2.94, "tensor": [[2.54, 0, 0], [0, 2.54, 0], [0, 0, 3.76]]}, {"site": "Co", "mean": 1.06, "tensor": [[1.14, 0, 0], [0, 1.14, 0], [0, 0, 0.9]]}, {"site": "Ru", "mean": 5.24, "tensor": [[5.77, 0, 0], [0, 5.77, 0], [0, 0, 4.17]]}, {"site": "O", "mean": -1.54, "tensor": [[-2.15, 0.43, -1.76], [-1.1, -1.0, -0.48], [-0.66, 0.33, -1.47]]}], "infrared_active_frequencies_cm-1": [159, 171, 234, 236, 274, 312, 354, 474, 533, 544, 562, 602, 629], "permittivity_that_each_adds": [1.96, 1.88, 0.02, 0.0, 0.47, 0.26, 0.0, 0.54, 0.04, 0.0, 0.14, 0.31, 1.38], "other_optical_frequencies_cm-1": [335, 599, 705], "highest_polar_longitudinal_frequency_cm-1": 665}, "ground_state": {"method": "r²SCAN+U", "program": "dft", "energy_above_hull_meV_per_atom": 72, "magnetic_order": "antiferromagnetic"}, "notes_on_the_results": {"notes": ["In r²SCAN+U the gap is under 0.3 eV, so the crystal was relaxed again in PBEsol+U, with a U of 3.32 eV on Co and 3.5 eV on Ru. These results are for that crystal, and the structure that is given is the one from which it began. The new cell is 1.1% smaller, and its gap on the k-mesh is 0.23 eV.", "The k-mesh may be coarse for the vibrations. It wasn't refined further, since a small error in their forces would change the static permittivity by under 4%.", "The least direct gap is only 0.36 eV in PBEsol+U, whose gaps are usually too narrow, so the electronic permittivity and the figures that grow with it may be too large. In our tests r²SCAN's ε∞ was 7% above measurement in GaAs, but 29% in Cu₂O, whose band edge has d states.", "Of the 7.00 that the ions add to the mean permittivity, 1.96 comes from the vibration at 159 cm⁻¹ (kinetic energy 51% Ca and 42% O), 1.88 from that at 171 cm⁻¹ (86% Ca) and 1.38 from that at 629 cm⁻¹ (88% O and 12% Ru). The polar vibrations' mean frequency, weighted by what each adds and taken over inverse squares, is 210 cm⁻¹.", "The lowest optical vibration's kinetic energy is 51% Ca and 42% O, and the highest one's 100% O.", "With so narrow a gap the electronic permittivity can be far off.", "A separate calculation in HSE06, on the structure that is given, gave a mean electronic permittivity of 8.06. HSE06 was usually the nearer to measurement in our tests on magnets, so this record's electronic permittivity and indices may be too high by more than its known error says. But with so narrow a gap HSE06's can be far off too.", "The remaining notes are on the crystal's structure and ground state.", "The crystal has moments on Ru, which has no U, and in our tests on such compounds so narrow a gap in r²SCAN+U was typically a seventh of HSE06's.", "The ground state leaves out spin–orbit coupling, which is strong on Ru, and can change or remove the moments, and with them the order and any gap."]}, "run_times": {"this_property": ["PBEsol+U single point, 12 runs (18 atoms, spin-polarised): from 8 s (30 k-points, light settings) to 21 s (45 k-points) on 4 vCPUs (AMD EPYC), summing to 2.6 min.", "PBEsol+U single point, 2 runs (18 atoms, spin-polarised): 16 s (196 k-points) and 19 s (240 k-points) on 16 vCPUs (AMD EPYC).", "PBEsol+U search for the lowest filling of the orbitals, 2 runs (18 atoms, 12 k-points, spin-polarised, light settings): 7 s to 2.2 min each on 4 vCPUs (AMD EPYC).", "PBEsol+U relaxation (18 atoms, 96 k-points, spin-polarised, 6 steps): 23 s on 16 vCPUs (AMD EPYC).", "PBEsol+U single point with band energies, 3 runs (18 atoms, 196 k-points, spin-polarised): from 20 s (bands at 46 k-points) to 38 s (bands at 186 k-points) on 16 vCPUs (AMD EPYC), summing to 81 s.", "PBEsol+U DFPT Γ-point phonons, permittivity and Born charges with their ground state (18 atoms, 196 k-points, further k-points of its own for the field's response, spin-polarised): 5.3 min on 16 vCPUs (AMD EPYC).", "Together these used 2.4 vCPU-hours."]}}